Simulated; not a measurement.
{"step": "Cu(P(CH3)3)(Cp)* → Cu(Cp)* + P(CH3)3*", "abbreviations": {"Cp": "cyclopentadienyl, C5H5"}, "face": "θ-CuAl₂(101)", "about": "Part of a network of reactions for the thermal atomic layer deposition of CuAl2 on itself. The slab was cut from the crystal at rev-vdW-DF2's lattice (a = 6.044, c = 4.870 Å), and is 6.3 Å thick, with its lowest 42% of atoms held and Al and Cu outermost. In rev-vdW-DF2 its surface energy is 20% above that of the lowest face that was tried, (001), at chemical potentials midway between those of the film's equilibria with its two neighbouring solids. In rev-vdW-DF2's tests of this slab with Cl, CO and an adatom, a finer k-mesh than the energies' moved an energy of adsorption by up to 0.03 eV (2.5%), a wider cell (where the site was the same) by 0.01 eV (1.1%), and more held layers by 0.11 eV (10.4%), where the percentages are of those energies' mean size. By rev-vdW-DF2's static energies this ending would take up more Al even at the film's Al-poor limit, so a lone fragment here binds to a face that would probably be partly covered. The film is taken to be this form of the crystal, though it may grow in another, or be amorphous.", "method": "Plane-wave PAW DFT in our DFT code. rev-vdW-DF2 made the structures and vibrations, from starts that learned potentials proposed, and r²SCAN+rVV10, optB88-vdW and RPBE are single points on those structures. optB88-vdW is close kin to rev-vdW-DF2, so their agreement shows little, and RPBE has no dispersion, so it binds large fragments too weakly. A star marks what is adsorbed. Each fragment is alone in its cell on a clean face, where a film that grows is crowded and rough. Energies are electronic, with no zero-point energy unless they say so. The slab is Al64Cu32, with its lowest 40 atoms held, in a cell of 1.88 nm² by 25 Å, with a dipole correction. Its k-mesh is 2×2 shifted for structures and 2×2 shifted for energies, which are extrapolated from a Gaussian smearing of 0.2 eV. Each energy had a search for lower electronic states. rev-vdW-DF2's also tested for a magnet, and the other methods have spin only where it found one. Wavenumbers are with the slab held still, so by the reduced mass the stretch of a bond to one of its atoms is too low, by up to about half where that atom is much the lighter. Reactants and products are each at their lowest found, and apart, from runs that aren't among those timed here. For a metal complex that any cycle doses, a whole silane, H2, O2, O3 and N2O, that is only among the forms in which it lands from the gas. Free molecules and solids were relaxed in rev-vdW-DF2 too, in cells and meshes of their own, and each method has one cutoff for them and the slab. Atoms count as bonded within 1.22 times the sum of their covalent radii plus 0.1 Å, and hollows of different stacking aren't told apart.", "search": "The learned potential PET-MAD began 18 scans and 40 guesses with the bonds half made, and refined the lowest, which it also tried at 24 other places. Another learned potential climbed from 32 copies of the lowest tops. DFT tried 3 of the lowest paths, and a lower one may exist. Moves between sites and conformers are taken to be faster than the step. One calculator jumped between all these structures, which is the likely cause of any warning on its trajectory's energy.", "known_errors": ["Against 15 barriers of small molecules on Ru, Rh, Ir and NiAl, derived from measurements (three are those of functionals that match molecular beams, one of them RPBE), the mean absolute error was 0.41 eV (46% of the mean size) in rev-vdW-DF2, 0.50 (55%) in r²SCAN+rVV10, 0.35 (39%) in optB88-vdW and 0.16 (18%) in RPBE. On average rev-vdW-DF2 put the 7 from the gas 0.56 eV (77%) too low, the 5 splittings on the surface 0.29 eV (31%) too low and the 3 recombinations 0.28 eV (22%) too high. In rev-vdW-DF2, 29 differences between them of over 0.2 eV (0.87 on average) were 58% off, and 86% had the right sign. So rev-vdW-DF2 missed our pass mark (0.2 eV and 25%, with differences under 50% off and 85% right in sign). RPBE met it. Trends between faces are barely tested. No measured case had a halogen, a precursor or a large ligand, or was on Mo or a silicide.", "In all 26 whole reactions that were checked against tabulated enthalpies (of metal halides, carbonyls and RuO₄), all four methods put the way from the gaseous precursor to the film too far uphill, by a mean 1.6 to 1.9 eV a molecule (47% to 57% of the mean size). Their spread doesn't show this error, and how it's shared among the steps is unknown.", "A random 162 steps were searched again on PET-MAD alone, about three times as hard and from another seed. In rev-vdW-DF2 its top was over 0.1 eV lower (about 14% of a typical barrier) in 24, and that much higher in 11. Only 10 of the lower ones were converged saddles that lead to the products, and those were at most 0.5 eV lower.", "As a test of the program alone, VASP made r²SCAN+rVV10 single points on the same structures for 1099 steps of smaller fragments without spin. Its barriers differed from our DFT code's by a mean 0.004 eV (0.6% of their mean size), and by at most 0.03."], "outcome": "The top is a saddle that was converged on DFT's forces, with a negative curvature along its mode. DFT relaxations from its two sides gave the structures before and after it. Those could stop at 0.05 eV/Å, so either may be a shelf and no true minimum.", "top_above_the_reactants_eV": {"rev-vdW-DF2": 0.57, "r²SCAN+rVV10": 0.66, "optB88-vdW": 0.57, "RPBE": 0.56, "range": "0.10 eV, 17% of their mean size (0.09 eV without RPBE)"}, "top_above_the_free_molecule_eV": {"rev-vdW-DF2": -1.15, "r²SCAN+rVV10": -1.26, "optB88-vdW": -1.3, "RPBE": 0.24, "range": "1.54 eV, 156% of their mean size (0.15 eV without RPBE)", "signs": "differ, but only by RPBE's"}, "reaction_energy_eV": {"rev-vdW-DF2": -0.75, "r²SCAN+rVV10": -1.02, "optB88-vdW": -0.61, "RPBE": -0.57, "range": "0.45 eV, 61% of their mean size (0.41 eV without RPBE)", "signs": "agree"}, "rates": {"about": "By transition-state theory, at kT/h over the highest in free energy of the top and the two sides, with no tunnelling, diffusion or count of equivalent paths. Where two fragments meet, a constant is per site, and is to be multiplied by both coverages. The adsorbate's atoms vibrate harmonically on a rigid slab, with imaginary modes and those under 50 cm⁻¹ raised to that, which understates the entropy of what is loosely bound.", "°C": [200, 300, 400], "forward": {"rev-vdW-DF2_zero_point_change_to_the_top_eV": -0.02, "rev-vdW-DF2_prefactor_over_the_top_at_300_°C_per_s": "6.9e+12", "log10_rate_constant_per_s": {"rev-vdW-DF2": [7.0, 8.0, 8.7], "r²SCAN+rVV10": [6.0, 7.2, 8.0], "optB88-vdW": [7.0, 8.0, 8.8], "RPBE": [7.0, 8.1, 8.8], "range": [1.0, 0.9, 0.8], "range_without_RPBE": [1.0, 0.8, 0.8]}}, "backward": {"rev-vdW-DF2_zero_point_change_to_the_top_eV": -0.03, "rev-vdW-DF2_prefactor_over_the_top_at_300_°C_per_s": "1.5e+13", "log10_rate_constant_per_s": {"rev-vdW-DF2": [-0.7, 1.8, 3.5], "r²SCAN+rVV10": [-4.5, -1.4, 0.8], "optB88-vdW": [0.9, 3.1, 4.6], "RPBE": [1.3, 3.4, 4.9], "range": [5.8, 4.8, 4.1], "range_without_RPBE": [5.4, 4.5, 3.8]}}, "from_the_gas": {"about": "Of an ideal gas that is trapped at every collision, and then either leaves or takes this step, on 15 sites a nm².", "collisions_per_site_and_s_at_10_Pa": [5600.0, 5100.0, 4700.0], "log10_chance_per_collision": {"rev-vdW-DF2": [0.0, 0.0, 0.0], "r²SCAN+rVV10": [0.0, 0.0, 0.0], "optB88-vdW": [0.0, 0.0, 0.0], "RPBE": [-8.0, -7.4, -6.9], "range": [8.0, 7.4, 6.9], "range_without_RPBE": [0.0, 0.0, 0.0]}}}, "in_rev-vdW-DF2": {"apart": {"Cu(P(CH3)3)(Cp)*": "Cu to 2 Al and 1 Cu; C to 1 Al", "Cu(Cp)*": "Cu to 5 Al and 1 Cu; C to 1 Al", "P(CH3)3*": "P to 1 Cu"}, "along_the_path": {"before": {"eV_against_the_top_on_the_structures_mesh": -0.42, "parting_Cu1–P6_Å": 2.29, "bonded": "Cu to 1 Al and 1 Cu; C to 1 Al (×2)"}, "top": {"eV_against_the_top_on_the_structures_mesh": 0.0, "parting_Cu1–P6_Å": 2.92, "bonded": "Cu to 2 Al and 1 Cu; P to 1 Al; C to 1 Al"}, "after": {"eV_against_the_top_on_the_structures_mesh": -0.59, "parting_Cu1–P6_Å": 4.45, "bonded": "Cu to 2 Al and 1 Cu; P to 1 Al"}}, "at_the_top": {"bonds_to_the_slab_Å": {"Cu1–Cu(s)": [2.35], "Cu1–Al(s)": [2.5, 2.6], "P6–Al(s)": [2.85], "C21–Al(s)": [2.36]}, "own_bonds_Å": {"C2–P6": 1.83, "P6–C7": 1.84, "P6–C11": 1.85, "Cu1–C17": 2.08, "C15–C17": 1.44, "C17–C19": 1.43, "C19–C21": 1.42, "C15–C23": 1.39, "C21–C23": 1.44}, "bader_charge_e": -0.74, "bader_charges_e": {"Cu1": -0.21, "C2": -0.53, "P6": 1.34, "C7": -0.52, "C11": -0.49, "C15": -0.06, "C17": -0.17, "C19": -0.09, "C21": -0.33, "C23": -0.13}, "work_function_eV": {"clean": 4.58, "with_it": 3.77}, "d_band_centre_of_the_bonded_atoms_when_clean_eV": -3.3, "largest_move_of_a_slab_atom_Å": 0.19, "wavenumbers_cm-1": "74i 31 42 43 64 71 82 92 99 103 111 138 152 177 183 197 232 233 257 304 311 573 597 629 690 695 710 712 744 771 799 812 815 816 833 858 927 928 933 979 999 1040 1045 1095 1234 1260 1264 1285 1331 1339 1388 1388 1396 1404 1405 1416 1424 1428 2918 2933 2944 3006 3008 3016 3019 3024 3059 3066 3088 3109 3134 3142", "structure_Å": "Cu1 0.00 0.00 1.51; C2 0.65 -3.19 3.40; H3 1.39 -2.39 3.58; H4 1.06 -3.85 2.62; H5 0.49 -3.76 4.32; P6 -0.92 -2.46 2.80; C7 -2.06 -3.89 2.79; H8 -1.71 -4.65 2.07; H9 -3.07 -3.57 2.48; H10 -2.12 -4.34 3.80; C11 -1.58 -1.59 4.29; H12 -1.68 -2.30 5.12; H13 -2.57 -1.18 4.05; H14 -0.93 -0.76 4.60; C15 1.32 2.16 2.69; H16 2.41 2.09 2.64; C17 0.44 1.14 3.19; H18 0.77 0.30 3.82; C19 -0.89 1.63 3.08; H20 -1.80 1.15 3.45; C21 -0.84 2.93 2.50; H22 -1.66 3.65 2.54; C23 0.55 3.25 2.30; H24 0.94 4.20 1.94; Al(s) 1.42 0.74 -0.53; Cu(s) -1.17 0.52 -0.46; Al(s) -0.69 -1.88 0.01; Al(s) -0.99 2.99 0.15"}}, "notes": ["Whatever has over nine atoms other than H is in a wider cell than the rest. Each energy is taken against its own cell's clean slab."], "run_times": ["a search for a fragment's poses with the learned potential PET-MAD (120 atoms): 1,243 s on 16 vCPUs (Intel Xeon).", "a search for a step's saddles with the learned potential PET-MAD (120 atoms): 1,559 s on 16 vCPUs (Intel Xeon).", "rev-vdW-DF2 search for a saddle and its ends in our DFT code, with the learned potential PET-MAD choosing the steps (120 atoms): 2,006 s on 16 vCPUs (AMD EPYC).", "rev-vdW-DF2 relaxation of a slab in our DFT code (96 atoms): 142 s on 16 vCPUs (Intel Xeon).", "rev-vdW-DF2 single point on a slab in our DFT code, with a search for lower electronic states, 3 runs (96 to 120 atoms): 40 to 200 s each on 16 vCPUs (Intel Xeon).", "r²SCAN+rVV10 single point on a slab in our DFT code, with a search for lower electronic states, 2 runs (96 to 120 atoms): 136 to 366 s each on 16 vCPUs (Intel Xeon).", "optB88-vdW single point on a slab in our DFT code, with a search for lower electronic states, 2 runs (96 to 120 atoms): 31 to 192 s each on 16 vCPUs (AMD EPYC, Intel Xeon).", "RPBE single point on a slab in our DFT code, with a search for lower electronic states, 2 runs (96 to 120 atoms): 27 to 81 s each on 16 vCPUs (AMD EPYC, Intel Xeon).", "searches for saddles and their ends with a learned potential, and not DFT (120 atoms): 26 s on one shared H100.", "rev-vdW-DF2 force constants of an adsorbate by finite differences in our DFT code, 4 runs (120 atoms): 976 to 1,157 s each on 16 vCPUs (AMD EPYC, Intel Xeon)."]}